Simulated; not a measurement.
{"formula": "Sr2Cr2O7", "space_group": "C2/m", "property": "electric field gradients and quadrupole couplings", "method": {"name": "r²SCAN+U (U = 1 eV on Cr)", "program": "our DFT code", "known_error": "In our tests on 74 crystals, none a known magnet or with a U, 83 quadrupole couplings lay typically 10% from the measured ones, but small ones can be far off, and in four salts with nearly degenerate d orbitals Fe's Mössbauer splittings were mostly 1.6 to 3 times too large."}, "notes": ["The gradients are for atoms at rest. Vzz is the tensor's principal value of largest size. A coupling is the size of eQVzz/h, for the isotope's tabulated quadrupole moment Q (Stone, IAEA, INDC(NDS)-0833, 2021). A site's number counts its element's sites in the structure's order.", "The remaining notes are on the crystal's structure and ground state.", "r²SCAN+U can choose the wrong magnetic order, or give one to a crystal that really has none."], "caution": "Some of these results are doubtful; see the notes after them.", "structure": {"cell": {"a": 7.51, "b": 9.754, "c": 4.964, "beta": 100.71}, "sites": [["Sr", "4g", 0, 0.3025, 0], ["Cr", "4i", 0.2161, 0, 0.4175], ["O", "2c", 0, 0, 0.5], ["O", "4i", 0.3661, 0, 0.7117], ["O", "8j", 0.2366, 0.1421, 0.2338]], "relaxed_in": "r²SCAN+U (U = 1 eV on Cr)", "starting_structure": "a calculated one from the Alexandria database"}, "values": {"sites": {"Sr": {"Vzz_1e21_V_per_m2": 6.19, "asymmetry": 0.59, "isotope": "87Sr", "quadrupole_coupling_size_MHz": 45.6, "highest_NQR_line_MHz": 7.39}, "Cr": {"Vzz_1e21_V_per_m2": 3.8, "asymmetry": 0.92, "isotope": "53Cr", "quadrupole_coupling_size_MHz": 13.8, "highest_NQR_line_MHz": 7.79}, "O1": {"Vzz_1e21_V_per_m2": 5.2, "asymmetry": 0.16, "Vzz_axis": "towards a neighbouring Cr", "isotope": "17O", "quadrupole_coupling_size_MHz": 3.22, "highest_NQR_line_MHz": 0.96}, "O2": {"Vzz_1e21_V_per_m2": 3.97, "asymmetry": 0.63, "Vzz_axis": "towards a neighbouring Cr", "isotope": "17O", "quadrupole_coupling_size_MHz": 2.46, "highest_NQR_line_MHz": 0.691}, "O3": {"Vzz_1e21_V_per_m2": 4.26, "asymmetry": 0.62, "Vzz_axis": "towards a neighbouring Cr", "isotope": "17O", "quadrupole_coupling_size_MHz": 2.63, "highest_NQR_line_MHz": 0.743}}}, "ground_state": {"method": "r²SCAN+U", "program": "our DFT code", "energy_above_hull_meV_per_atom": 111, "magnetic_order": "antiferromagnetic", "kind_of_order_is_decided_in_this_method": false}, "repeats": [{"of": "a calculation of field gradients", "report": ["Electric field gradients at O, by VASP in r²SCAN+U, for the crystal at rest. Vzz is the tensor's principal value of largest size, in 10²¹ V/m², and η its asymmetry. C_Q is the size of eQVzz/h, for ¹⁷O, which has spin 5/2 and Q = −25.6 mb. Every atom is held where it was in our DFT code's calculation of the field gradients.", "O1: Vzz = +5.52 towards a neighbouring Cr and η = 0.10, so ¹⁷O has C_Q = 3.42 MHz and its highest NQR line at 1.02 MHz.", "O2: Vzz = +3.96 towards a neighbouring Cr and η = 0.89, so ¹⁷O has C_Q = 2.45 MHz and its highest NQR line at 0.661 MHz.", "O3: Vzz = +3.68 to +4.30 towards a neighbouring Cr and η = 0.81 to 0.83, so ¹⁷O has C_Q = 2.28 to 2.66 MHz and its highest NQR line at 0.620 to 0.727 MHz.", "Of these sites O1 counts, since its gradient is the largest.", "Vzz at other sites: Sr +6.35 to +6.64, Cr −5.32 (with η = 0.89, so of unsure sign).", "VASP can't search for the lowest filling of the d orbitals, so it was started from the one that our DFT code found, and kept that.", "In our tests in r²SCAN, gradients of over 10²¹ V/m² differed between the two codes by 2.5% in the median, and by 14% or more at one site in ten.", "The number of sites follows from the structure, which the repeat holds, so it isn't checked."], "run_times": {"this_calculation": ["Our DFT code, r²SCAN+U single point, 4 runs (22 atoms, spin-polarised): from 18 s (18 k-points, light settings) to 40 s (24 k-points) on 4 vCPUs (Intel Xeon), summing to 1.9 min.", "Our DFT code, r²SCAN+U single point (22 atoms, 120 k-points, spin-polarised): 20 s on 16 vCPUs (AMD EPYC).", "Our DFT code, r²SCAN+U search for the lowest filling of the orbitals, 2 runs (22 atoms, 2×2×2 k-mesh, spin-polarised, light settings): 17 s to 3.5 min each on 4 vCPUs (Intel Xeon)."]}}], "notes_on_the_results": {"notes": ["By Löwdin's projections, O1's p orbital along the axis of Vzz holds 1.52 electrons, and the two across it 1.66 each on average; O2's p orbital along the axis of Vzz holds 1.51 electrons, and the two across it 1.65 each on average; O3's p orbital along the axis of Vzz holds 1.52 electrons, and the two across it 1.66 each on average. These counts move charge from anions to cations, so they compare only between sites with like neighbours, and to about 0.03 electron. In our tests an imbalance of under 0.2 electron followed the gradient poorly.", "The gradients are those of the magnetic state, whose order, uneven filling of the orbitals or slight distortion can give a site a gradient or an asymmetry that the structure's symmetry forbids. Where it makes a site's atoms differ, the largest is given. Vzz runs from +3.74 to +4.26 at O3. An NQR line leaves out the hyperfine field of that order, which would split it.", "Where the asymmetry is near 1, Vzz's sign and axis say little.", "The remaining notes are on the crystal's structure and ground state.", "The magnetic order is undecided, since the lowest states are too close to rank with confidence.", "The gap depends on the order: in r²SCAN+U and on the same k-points, another state, with a net moment of 2.0 μB per formula unit, has a gap that is 0.25 eV narrower.", "In its magnetic order, a distortion shifts atoms by up to 0.02 Å, which is averaged out in the structure that is given.", "The electrons with a U may settle in several states, and this is the lowest that a search found in this cell.", "In our tests on oxides of tetravalent or pentavalent Cr, so narrow a gap in r²SCAN with a U was typically a quarter of HSE06's. So it may be several times too narrow, though the only one that we could set against measurement was too wide."]}, "run_times": {"this_property": ["Our DFT code, r²SCAN+U single point with electric field gradients (22 atoms, 160 k-points, spin-polarised): 46 s on 16 vCPUs (AMD EPYC).", "Our DFT code, r²SCAN+U single point (22 atoms, 160 k-points, spin-polarised): 1.7 min on 16 vCPUs (Intel Xeon).", "Together these used 39 vCPU-minutes."]}}